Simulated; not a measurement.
{"formula": "Sc4Ni2PtZn", "space_group": "R-3m", "property": "Bader charges", "method": {"name": "r²SCAN, with Bader's analysis of the density", "program": "our DFT code", "known_error": "In our tests on over 100 crystals, our DFT code's and VASP's mean charges of an element differed by 0.01 e in the median, and by about 0.3 e at most, in perchlorates, where our DFT code's match a calculation with all the electrons."}, "notes": ["Sites are numbered by element in the order of the structure's list, and are given only where an element's atoms differ by 0.05 e or more.", "A Bader charge is not an oxidation state: in a salt it's usually smaller, and in an alloy it also counts how the atoms share the space.", "Our own script averages the atoms' charges, and gives any maximum of the density on a bond between two like atoms of a non-metal or metalloid to those atoms.", "Electrons between the atoms, as in an electride, count as an atom's unless the density has a maximum there.", "The values leave out spin–orbit coupling."], "caution": "The crystal's structure or ground state is in some doubt; see the notes after the results.", "structure": {"cell": {"a": 4.561, "c": 22.434}, "sites": [["Sc", "6c", 0, 0, 0.1241], ["Sc", "6c", 0, 0, 0.3743], ["Ni", "6c", 0, 0, 0.2477], ["Pt", "3a", 0, 0, 0], ["Zn", "3b", 0, 0, 0.5]], "relaxed_in": "r²SCAN", "starting_structure": "a calculated one from the Alexandria database"}, "values": {"mean_charges_e": {"Sc": 1.54, "Ni": -1.35, "Pt": -2.25, "Zn": -1.21}, "charges_of_unlike_sites_e": {"Sc1": 1.51, "Sc2": 1.57}, "mean_basin_volumes_Å3": {"Sc": 10.9, "Ni": 20.9, "Pt": 28.0, "Zn": 21.4}}, "ground_state": {"method": "r²SCAN", "program": "our DFT code", "energy_above_hull_meV_per_atom": 36, "magnetic_order": "antiferromagnetic"}, "notes_on_the_results": {"notes": ["The remaining notes are on the crystal's structure and ground state.", "DFT often gives a metal weak moments that the real one lacks, so this one's may not be real."]}, "run_times": {"this_property": ["Our DFT code, r²SCAN single point with Bader charges (8 atoms, 864 k-points, spin-polarised): 44 s on 16 vCPUs (AMD EPYC)."]}}